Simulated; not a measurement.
{"series": "Core levels after a step on α-cristobalite SiO₂(101) with 4.9 single silanols per nm²: first HfBr₄ binds at O–H and loses Br as HBr; and in this step HY replaces the grafted group's Br with Y, releasing HBr", "what_changes": "the molecule HY", "about": "These values are gathered from the members' own records, and the series may have further members that aren't given here. A pair of members is compared in the methods that have both. The methods disagree on it if two put it in opposite orders, each by more than any stated margin, and it's otherwise too close to tell if one is within that margin. Signs are counted likewise. A percentage is null where the mean size is within the margin. Agreement between methods doesn't show that they're right.", "quantities": [{"quantity": "Hf 4f7/2 binding energy from the clean face's vacuum level, in eV", "methods_and_checks": ["Plane-wave PAW DFT in VASP 6.6.1, as the difference of total energies with and without a core hole, corrected on a surface for the hole's periodic images. Each functional takes the same structure, which r²SCAN+rVV10 in our DFT code relaxed, mostly from a learned potential's proposal. Each element's binding energies are tied to one measured line, so the functionals' agreement on their size shows little, and it's their changes between members that test them. The runs have a frozen core, and on our test molecules r²SCAN's 2p shifts of Al, Si, P and S were on average 6 to 7% larger than all-electron PySCF's, by up to 0.6 eV, and some metals' were off by as large a share or more. A small shift whose initial- and final-state parts nearly cancel can be off by a larger one. A member with unlike atoms of an element gives the sort that its note names. Unless the quantity names an element, that atom can be of another element from one member to the next, as the one that binds comes first. Outside metals each face has its own zero, its vacuum level, so a change of binding energy between faces includes that of their potentials, and spectra wouldn't show it as it stands. Members can differ in their site and coverage, and their own records have the known errors."], "members": [{"member": "H₂O", "note": "4f7/2 of Hf in Br2HHfO, bonded to O and 2 Br, and to 2 O of the surface; its sort is unchecked against measurements", "r²SCAN": 22.55, "HSE06": 22.56, "PBEsol": 22.16}, {"member": "H₂S", "note": "4f7/2 of Hf in Br2HHfS, bonded to S and 2 Br, and to 2 O of the surface; its sort is unchecked against measurements", "r²SCAN": 22.87, "HSE06": 22.89, "PBEsol": 22.49}, {"member": "NH₃", "note": "4f7/2 of Hf in Br2H2HfN, bonded to N and 2 Br, and to 2 O of the surface; its sort is unchecked against measurements", "r²SCAN": 22.89, "HSE06": 22.9, "PBEsol": 22.51}], "agreement": {"margin": 0.1, "all methods": {"on_each_member's_sign": {"agree": 3, "disagree": 0}, "on_each_pair's_order": {"agree": 2, "disagree": 0, "too_close_to_tell": 1}}, "HSE06 against r²SCAN": {"on_each_member's_sign": {"agree": 3, "disagree": 0}, "on_each_pair's_order": {"agree": 2, "disagree": 0, "too_close_to_tell": 1}, "mean_difference": 0.0133, "mean_absolute_difference_as_percent_of_the_mean_size": 0.1, "mean_absolute_difference_in_changes_between_members_as_percent_of_their_mean_size": 2.9}, "PBEsol against r²SCAN": {"on_each_member's_sign": {"agree": 3, "disagree": 0}, "on_each_pair's_order": {"agree": 2, "disagree": 0, "too_close_to_tell": 1}, "mean_difference": -0.383, "mean_absolute_difference_as_percent_of_the_mean_size": 1.7, "mean_absolute_difference_in_changes_between_members_as_percent_of_their_mean_size": 2.9}}}, {"quantity": "Br 3d5/2 binding energy from the clean face's vacuum level, in eV", "methods_and_checks": ["Plane-wave PAW DFT in VASP 6.6.1, as the difference of total energies with and without a core hole, corrected on a surface for the hole's periodic images. Each functional takes the same structure, which r²SCAN+rVV10 in our DFT code relaxed, mostly from a learned potential's proposal. Each element's binding energies are tied to one measured line, so the functionals' agreement on their size shows little, and it's their changes between members that test them. The runs have a frozen core, and on our test molecules r²SCAN's 2p shifts of Al, Si, P and S were on average 6 to 7% larger than all-electron PySCF's, by up to 0.6 eV, and some metals' were off by as large a share or more. A small shift whose initial- and final-state parts nearly cancel can be off by a larger one. A member with unlike atoms of an element gives the sort that its note names. Unless the quantity names an element, that atom can be of another element from one member to the next, as the one that binds comes first. Outside metals each face has its own zero, its vacuum level, so a change of binding energy between faces includes that of their potentials, and spectra wouldn't show it as it stands. Members can differ in their site and coverage, and their own records have the known errors."], "members": [{"member": "H₂O", "note": "3d5/2 of Br in Br2HHfO, bonded to Hf; its sort is unchecked against measurements", "r²SCAN": 74.49, "HSE06": 74.54, "PBEsol": 74.52}, {"member": "H₂S", "note": "3d5/2 of Br in Br2HHfS, bonded to Hf; its sort is unchecked against measurements", "r²SCAN": 74.82, "HSE06": 74.85, "PBEsol": 74.87}, {"member": "NH₃", "note": "3d5/2 of Br in Br2H2HfN, bonded to Hf; its sort is unchecked against measurements", "r²SCAN": 74.98, "HSE06": 75.01, "PBEsol": 75.02}], "agreement": {"margin": 0.1, "all methods": {"on_each_member's_sign": {"agree": 3, "disagree": 0}, "on_each_pair's_order": {"agree": 3, "disagree": 0}}, "HSE06 against r²SCAN": {"on_each_member's_sign": {"agree": 3, "disagree": 0}, "on_each_pair's_order": {"agree": 3, "disagree": 0}, "mean_difference": 0.0367, "mean_absolute_difference_as_percent_of_the_mean_size": 0.0, "mean_absolute_difference_in_changes_between_members_as_percent_of_their_mean_size": 4.1}, "PBEsol against r²SCAN": {"on_each_member's_sign": {"agree": 3, "disagree": 0}, "on_each_pair's_order": {"agree": 3, "disagree": 0}, "mean_difference": 0.04, "mean_absolute_difference_as_percent_of_the_mean_size": 0.1, "mean_absolute_difference_in_changes_between_members_as_percent_of_their_mean_size": 4.1}}}, {"quantity": "shift from the substrate's own line, of a surface atom that the species has changed, in eV", "methods_and_checks": ["Plane-wave PAW DFT in VASP 6.6.1, as the difference of total energies with and without a core hole, corrected on a surface for the hole's periodic images. Each functional takes the same structure, which r²SCAN+rVV10 in our DFT code relaxed, mostly from a learned potential's proposal. Each element's binding energies are tied to one measured line, so the functionals' agreement on their size shows little, and it's their changes between members that test them. The runs have a frozen core, and on our test molecules r²SCAN's 2p shifts of Al, Si, P and S were on average 6 to 7% larger than all-electron PySCF's, by up to 0.6 eV, and some metals' were off by as large a share or more. A small shift whose initial- and final-state parts nearly cancel can be off by a larger one. A member with unlike atoms of an element gives the sort that its note names. Unless the quantity names an element, that atom can be of another element from one member to the next, as the one that binds comes first. Outside metals each face has its own zero, its vacuum level, so a change of binding energy between faces includes that of their potentials, and spectra wouldn't show it as it stands. Members can differ in their site and coverage, and their own records have the known errors."], "members": [{"member": "H₂O", "note": "1s of surface O bonded to Si, and to Hf of the species; its sort is unchecked against measurements", "r²SCAN": -0.96, "HSE06": -0.96, "PBEsol": -0.91}, {"member": "H₂S", "note": "1s of surface O bonded to Si, and to Hf of the species; its sort is unchecked against measurements", "r²SCAN": -0.84, "HSE06": -0.83, "PBEsol": -0.79}, {"member": "NH₃", "note": "1s of surface O bonded to Si, and to Hf of the species; its sort is unchecked against measurements", "r²SCAN": -0.83, "HSE06": -0.82, "PBEsol": -0.77}], "agreement": {"margin": 0.1, "all methods": {"on_each_member's_sign": {"agree": 3, "disagree": 0}, "on_each_pair's_order": {"agree": 2, "disagree": 0, "too_close_to_tell": 1}}, "HSE06 against r²SCAN": {"on_each_member's_sign": {"agree": 3, "disagree": 0}, "on_each_pair's_order": {"agree": 2, "disagree": 0, "too_close_to_tell": 1}, "mean_difference": 0.00667, "mean_absolute_difference_as_percent_of_the_mean_size": 0.8, "mean_absolute_difference_in_changes_between_members_as_percent_of_their_mean_size": null}, "PBEsol against r²SCAN": {"on_each_member's_sign": {"agree": 3, "disagree": 0}, "on_each_pair's_order": {"agree": 2, "disagree": 0, "too_close_to_tell": 1}, "mean_difference": 0.0533, "mean_absolute_difference_as_percent_of_the_mean_size": 6.1, "mean_absolute_difference_in_changes_between_members_as_percent_of_their_mean_size": null}}}]}